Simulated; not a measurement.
{"formula": "YSn3S6", "space_group": "P2_1/m", "property": "electric field gradients and quadrupole couplings", "method": {"name": "r²SCAN", "program": "dft", "known_error": "In our tests on 74 crystals, 83 quadrupole couplings of various elements lay typically 10% from the measured ones, and within 25% four times in five, though small ones can be far off."}, "notes": ["The gradients are for atoms at rest. Vzz is the tensor's principal value of largest size. A coupling is the size of eQVzz/h, for the isotope's tabulated quadrupole moment Q (Stone, IAEA, INDC(NDS)-0833, 2021). A site's number counts its element's sites in the structure's order.", "Spin–orbit coupling is left out, which can move the gradients at and beside Sn. In our tests it moved some heavy elements' by next to nothing, and Bi's in Bi₂Se₃ by over half."], "caution": "Some of these results are doubtful; see the notes after them.", "structure": {"cell": {"a": 11.257, "b": 3.831, "c": 12.776, "beta": 118.07}, "sites": [["Y", "2e", 0.221, 0.25, 0.0668], ["Sn", "2e", 0.3711, 0.25, 0.5143], ["Sn", "2e", 0.6294, 0.25, 0.1492], ["Sn", "2e", 0.9424, 0.25, 0.7449], ["S", "2e", 0.102, 0.25, 0.4017], ["S", "2e", 0.2037, 0.25, 0.8248], ["S", "2e", 0.5852, 0.25, 0.9272], ["S", "2e", 0.6239, 0.25, 0.3517], ["S", "2e", 0.7307, 0.25, 0.7592], ["S", "2e", 0.9783, 0.25, 0.0865]], "relaxed_in": "r²SCAN", "starting_structure": "a calculated one from the Alexandria database"}, "values": {"sites": {"Y": {"Vzz_1e21_V_per_m2": 3.37, "asymmetry": 0.43}, "Sn1": {"Vzz_1e21_V_per_m2": 11.4, "asymmetry": 0.73}, "Sn2": {"Vzz_1e21_V_per_m2": -6.95, "asymmetry": 0.35}, "Sn3": {"Vzz_1e21_V_per_m2": -5.46, "asymmetry": 0.91}, "S1": {"Vzz_1e21_V_per_m2": 7.59, "asymmetry": 0.95, "Vzz_axis": "along b", "isotope": "33S", "quadrupole_coupling_size_MHz": 12.7, "highest_NQR_line_MHz": 7.27}, "S2": {"Vzz_1e21_V_per_m2": -10.1, "asymmetry": 0.87, "Vzz_axis": "at 88° to its shortest bond (to Sn)", "isotope": "33S", "quadrupole_coupling_size_MHz": 17.0, "highest_NQR_line_MHz": 9.53}, "S3": {"Vzz_1e21_V_per_m2": 2.9, "asymmetry": 0.99, "isotope": "33S", "quadrupole_coupling_size_MHz": 4.86, "highest_NQR_line_MHz": 2.8}, "S4": {"Vzz_1e21_V_per_m2": -15.1, "asymmetry": 0.64, "Vzz_axis": "at 89° to its shortest bond (to Sn)", "isotope": "33S", "quadrupole_coupling_size_MHz": 25.4, "highest_NQR_line_MHz": 13.5}, "S5": {"Vzz_1e21_V_per_m2": 11.7, "asymmetry": 0.25, "Vzz_axis": "towards a neighbouring Sn", "isotope": "33S", "quadrupole_coupling_size_MHz": 19.7, "highest_NQR_line_MHz": 9.96}, "S6": {"Vzz_1e21_V_per_m2": -5.76, "asymmetry": 0.6, "Vzz_axis": "along a (towards a neighbouring Y)", "isotope": "33S", "quadrupole_coupling_size_MHz": 9.67, "highest_NQR_line_MHz": 5.12}}}, "ground_state": {"method": "r²SCAN", "program": "dft", "energy_above_hull_meV_per_atom": 90, "magnetic_order": "none"}, "notes_on_the_results": {"notes": ["By Löwdin's projections, S2's p orbital along the axis of Vzz holds 1.74 electrons, and the two across it 1.45 each on average; S4's p orbital along the axis of Vzz holds 1.83 electrons, and the two across it 1.40 each on average; S5's p orbital along the axis of Vzz holds 1.36 electrons, and the two across it 1.67 each on average. These counts move charge from anions to cations, so they compare only between sites with like neighbours, and to about 0.03 electron. In our tests such counts followed large changes of a gradient, but not always those of about 10%.", "At Y, Sn1, Sn2 and Sn3, a coarser mesh of k-points may change the gradient by up to a quarter, or by 0.04 × 10²¹ V/m² where it is small.", "Where the asymmetry is near 1, Vzz's sign and axis say little."]}, "run_times": {"this_property": ["r²SCAN single point with electric field gradients, 2 runs (20 atoms): 21 s (192 k-points) and 33 s (390 k-points) on 16 vCPUs (AMD EPYC).", "r²SCAN single point (20 atoms, 192 k-points): 31 s on 16 vCPUs (AMD EPYC).", "Together these used 23 vCPU-minutes."]}}